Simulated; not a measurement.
{"formula": "YCrPaO6", "space_group": "P312", "property": "orbital make-up of the electronic states", "method": {"name": "r²SCAN, with Löwdin's projections of the states", "program": "our DFT code", "known_error": "In our tests on 61 crystals, our DFT code and VASP agreed within 0.05 eV on a centre and 1 point on a share nine times in ten, but another choice of orbitals often changes a share by 10 to 60% of itself, and typically moves a centre by 0.1 eV, or by 0.3 for an early metal's d and 0.7 for a metal's p."}, "notes": ["Our DFT code projects the states on free atoms' orbitals, made orthogonal by Löwdin's method, and our own script averages over energy, so counts and shares are approximate.", "A shell's centre is the mean energy of the middle 80% of its filled states, over all its element's atoms, and its marks are the means around their 10% and 90% points. Its count includes its share of the bonds, so a formally empty shell has one too.", "What a shell has below the lowest energy that is counted, as in the 2s bands of N, O and F, is left out, so its count can be short.", "Energies are from the valence-band top, and states are counted down to −12 eV. A shell may have gaps between its marks, so its centre is a mean and needn't be a level. Weight in a distant band can pull a mark far out, and the centre too.", "In reality the 5f states of Pa are much changed by spin–orbit coupling and by correlation, which are left out, so their figures are only a rough guide.", "The shares of the highest filled and the lowest empty state are means over any states that are degenerate with them. Those within 0.3 eV can differ, since a flatter band nearby can outweigh that state.", "The rest of the states lies in shells that aren't named, such as most elements' outer s, or in no orbital, as between the atoms. Most metals' empty p shells aren't projected on, so their neighbours' counts and shares take in part of that weight.", "The d shells of Y and Pa are wide enough to take in part of the neighbours' states, so their weight in the filled states can be too high.", "The remaining notes are on the crystal's structure and ground state.", "Few compounds of Pa have been made, so a missing competing phase is likelier than usual.", "r²SCAN can choose the wrong magnetic order, or give one to a crystal that really has none."], "caution": "The crystal's structure or ground state is in some doubt; see the notes after the results.", "values": {"filled_shells": {"Y 4d": {"electrons_per_atom": 1.2, "centre_eV": -3.28, "lower_mark_eV": -4.7, "upper_mark_eV": -1.5}, "Cr 3d": {"electrons_per_atom": 3.9, "centre_eV": -2.88, "lower_mark_eV": -4.8, "upper_mark_eV": -0.1}, "Pa 6d": {"electrons_per_atom": 1.5, "centre_eV": -3.68, "lower_mark_eV": -4.9, "upper_mark_eV": -1.6}, "Pa 5f": {"electrons_per_atom": 1.4, "centre_eV": -2.44, "lower_mark_eV": -3.9, "upper_mark_eV": -1.1}, "O 2p": {"electrons_per_atom": 4.7, "centre_eV": -2.71, "lower_mark_eV": -4.6, "upper_mark_eV": -1.0}}, "shares_within_0.3_eV_of_the_valence_band_top_percent": {"Cr 3d": 51, "O 2p": 39, "Pa 5f": 4, "Pa 6d": 2, "Y 4d": 1, "the rest": 4}, "shares_within_0.3_eV_of_the_conduction_band_bottom_percent": {"Cr 3d": 64, "O 2p": 26, "Pa 5f": 4, "Pa 6d": 2, "Y 4d": 1, "the rest": 2}, "shares_of_the_highest_filled_state_percent": {"Cr 3d": 46, "O 2p": 45, "Pa 5f": 4, "Y 4d": 1, "Pa 6d": 1, "the rest": 3}, "shares_of_the_lowest_empty_state_percent": {"Cr 3d": 72, "O 2p": 17, "Pa 5f": 4, "Pa 6d": 4, "Y 4d": 1, "the rest": 3}}, "structure": {"cell": {"a": 5.302, "c": 4.755}, "sites": [["Y", "1a", 0, 0, 0], ["Cr", "1c", "1/3", "2/3", 0], ["Pa", "1f", "2/3", "1/3", 0.5], ["O", "6l", 0.0248, 0.3763, 0.2325]], "relaxed_in": "r²SCAN", "starting_structure": "a calculated one from the Alexandria database"}, "ground_state": {"method": "r²SCAN", "program": "our DFT code", "energy_above_hull_meV_per_atom": 238, "magnetic_order": "antiferromagnetic"}, "notes_on_the_results": {"notes": ["The remaining notes are on the crystal's structure and ground state.", "Without a U, the gap in r²SCAN of a compound with moments on an open d shell can be several times too narrow."]}, "run_times": {"this_property": ["Our DFT code, r²SCAN single point with density of states (18 atoms, 147 k-points, 864-point k-mesh for the density of states, spin-polarised): 87 s on 16 vCPUs (Intel Xeon)."]}}